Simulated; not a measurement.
{"guest": "Al", "face": "Mo(321)", "about": "Al in place of Mo, from the face inwards. That bears on whether it gathers at the face of a growing film of Mo, or is buried in it. The face was cut from the crystal with a = 3.15 Å. It has narrow (110) terraces, between close-packed steps.", "method": "Plane-wave PAW DFT in VASP 6.6.1, with its usual datasets at 450 eV. rev-vdW-DF2 made the structures, from the proposals of the learned potential PET-MAD. RPBE, BEEF-vdW and r²SCAN+rVV10 are single points on those, with all lengths scaled to each one's own lattice. The face is an ideal one, in a small cell with no other defect, and energies are electronic unless they say otherwise. The slab is Mo39, 9.9 Å thick with its lowest 12 atoms held, in a cell of 0.56 nm² by 23.6 Å. Its k-mesh is 3×3 for structures and 4×5 shifted for energies, which are extrapolated from a Gaussian smearing of 0.2 eV, and have a dipole correction. The slab's runs have no spin, and each state was tested for a magnet from one start in rev-vdW-DF2. Against rev-vdW-DF2's, lengths are +0.9% in RPBE, +0.6% in BEEF-vdW, +0.0% in r²SCAN+rVV10. The guest is counted from solid Al, and the atom that it replaces from solid Mo.", "search": "One Mo atom was replaced in each of 4 of its planes. At each site, PET-MAD relaxed 32 starts up to 1.5 Å off the site, and DFT the lowest one or two that stayed within 2.4 Å of it and left the other atoms on theirs. Any structure in which whole planes of the film had slid was set aside, even if lower, since these values are for the unfaulted film. The guest may be lower between the atoms, on top of the face, or where a neighbour has filled the site, none of which is sought here, and nor is any barrier.", "known_errors": ["Our check against measurements, mostly quoted ones, had only lone atoms in pure metals, with no halogen and only two on a lattice site. It added the interstitials' zero-point energies. For the deepest H's energy against the enthalpy of solution in the bulk, in 14 cases (H), rev-vdW-DF2 was off by a mean 0.11 eV (24% of their mean size), and by 21% in the changes between them, which met our mark. The first figure is 42% in RPBE, 52% in BEEF-vdW and 23% in r²SCAN+rVV10. For the face's state against the deepest, beside the enthalpy of segregation, in 15 cases (C, S, Si and H), rev-vdW-DF2 was off by a mean 0.29 eV (23% of their mean size), and by 56% in the changes between them, which missed our mark. The first figure is 25% in RPBE, 25% in BEEF-vdW and 30% in r²SCAN+rVV10. Those on a lattice site were off by 0.70 eV (50%) and 0.75 eV (79%), against measurements that we had marked beforehand as weak.", "In random samples, the differences between a case's states and tops moved by a mean 0.01 eV (1% of their mean size) and at most 0.10 eV, in 174 cases, with two more k-points each way in rev-vdW-DF2. Lone atoms' formation energies then moved by a mean 0.01 eV (1% of their mean size) and at most 0.14 eV, in 171 cases. The Bader charges' grid wasn't tested.", "Our DFT code, a second code with its own datasets, differed on the energies between states and tops by a mean 0.02 eV (1% of their mean size) and at most 0.14 eV, in 122 cases, and in r²SCAN+rVV10 by a mean 0.02 eV (1% of their mean size) and at most 0.15 eV, in 122 cases. It didn't repeat the formation energies.", "On lattice sites, a larger slab moved those differences in rev-vdW-DF2 by a mean 0.11 eV (13% of their mean size) and at most 0.53 eV, in 18 cases, and the formation energies by a mean 0.09 eV (5% of their mean size) and at most 0.59 eV, in 20 cases.", "Between the atoms, a larger slab moved those differences in rev-vdW-DF2 by a mean 0.08 eV (4% of their mean size) and at most 0.37 eV, in 9 cases, and the formation energies by a mean 0.05 eV (4% of their mean size) and at most 0.20 eV, in 9 cases.", "With three times the starts, on the same potential, 1 of 119 states and 1 of 15 tops were new or over 0.05 eV lower."], "sites": [{"site_under_the_outermost_atoms_Å": 0.0, "the_guest_lies": "in the site", "formation_energy_eV": {"rev-vdW-DF2": -1.48, "RPBE": -1.37, "BEEF-vdW": -1.41, "r²SCAN+rVV10": -1.58, "range": "0.21 eV, 14% of their mean size", "signs": "agree"}, "energy_over_that_at_4.0_Å_eV": {"rev-vdW-DF2": -1.0, "RPBE": -0.87, "BEEF-vdW": -0.88, "r²SCAN+rVV10": -1.02, "range": "0.15 eV, 16% of their mean size", "signs": "agree"}, "in_rev-vdW-DF2": {"move_off_the_site_Å": 0.14, "height_over_the_clean_face's_outermost_atoms_Å": 0.13, "nearest_neighbours_Å": {"Mo": [2.71, 2.74, 2.76, 2.77, 2.78, 3.02, 3.09, 3.09]}, "bader_charge_e": 0.51, "largest_move_of_a_film_atom_Å": 0.08, "it_and_its_neighbours_Å": "Al 0.00 0.00 0.13; Mo -0.86 -0.50 -2.39; Mo 0.99 1.99 -1.47; Mo 2.75 -0.05 -0.03; Mo -2.77 -0.02 -0.02; Mo 0.95 -2.46 -0.75; Mo -1.75 1.89 -1.43; Mo 1.85 -0.47 -2.30; Mo -1.79 -2.37 -0.73"}}, {"site_under_the_outermost_atoms_Å": 0.7, "the_guest_lies": "in the site", "formation_energy_eV": {"rev-vdW-DF2": -1.28, "RPBE": -1.21, "BEEF-vdW": -1.25, "r²SCAN+rVV10": -1.36, "range": "0.15 eV, 12% of their mean size", "signs": "agree"}, "energy_over_that_at_4.0_Å_eV": {"rev-vdW-DF2": -0.8, "RPBE": -0.71, "BEEF-vdW": -0.72, "r²SCAN+rVV10": -0.8, "range": "0.09 eV, 12% of their mean size", "signs": "agree"}, "in_rev-vdW-DF2": {"move_off_the_site_Å": 0.2, "height_over_the_clean_face's_outermost_atoms_Å": -0.55, "nearest_neighbours_Å": {"Mo": [2.73, 2.74, 2.76, 2.77, 2.81, 2.86, 3.03, 3.04, 3.18, 3.21]}, "bader_charge_e": 0.69, "largest_move_of_a_film_atom_Å": 0.09, "it_and_its_neighbours_Å": "Al 0.00 0.00 -0.55; Mo 0.97 -2.37 -1.47; Mo -0.94 2.52 0.00; Mo 2.76 0.04 -0.75; Mo -2.76 0.09 -0.76; Mo -0.85 -0.43 -3.19; Mo 0.97 2.02 -2.33; Mo 1.79 2.38 -0.02; Mo -1.77 -2.30 -1.45; Mo -1.73 1.98 -2.33; Mo 1.86 -0.40 -3.13"}}, {"site_under_the_outermost_atoms_Å": 2.3, "the_guest_lies": "in the site", "formation_energy_eV": {"rev-vdW-DF2": -0.45, "RPBE": -0.46, "BEEF-vdW": -0.5, "r²SCAN+rVV10": -0.52, "range": "0.07 eV, 15% of their mean size", "signs": "agree"}, "energy_over_that_at_4.0_Å_eV": {"rev-vdW-DF2": 0.04, "RPBE": 0.04, "BEEF-vdW": 0.03, "r²SCAN+rVV10": 0.04, "range": "0.01 eV, of values near zero", "signs": "too near zero to tell"}, "in_rev-vdW-DF2": {"move_off_the_site_Å": 0.04, "height_over_the_clean_face's_outermost_atoms_Å": -2.36, "nearest_neighbours_Å": {"Mo": [2.69, 2.74, 2.75, 2.75, 2.75, 2.75, 2.75, 2.77, 2.92, 2.98, 3.08, 3.09, 3.11, 3.12]}, "bader_charge_e": 1.21, "largest_move_of_a_film_atom_Å": 0.19, "it_and_its_neighbours_Å": "Al 0.00 0.00 -2.36; Mo 1.01 0.48 0.08; Mo 0.91 1.97 -4.03; Mo 0.91 -2.46 -3.18; Mo -0.95 -0.50 -4.89; Mo 2.75 -0.01 -2.35; Mo -2.75 -0.01 -2.35; Mo -0.95 2.42 -1.45; Mo -1.02 -2.00 -0.74; Mo -1.80 0.42 -0.09; Mo 1.69 -1.90 -0.79; Mo 1.77 2.35 -1.45; Mo 1.78 -0.49 -4.84; Mo -1.82 1.93 -3.98; Mo -1.80 -2.42 -3.15"}}, {"site_under_the_outermost_atoms_Å": 4.0, "the_guest_lies": "in the site", "formation_energy_eV": {"rev-vdW-DF2": -0.48, "RPBE": -0.5, "BEEF-vdW": -0.53, "r²SCAN+rVV10": -0.56, "range": "0.08 eV, 15% of their mean size", "signs": "agree"}, "in_rev-vdW-DF2": {"move_off_the_site_Å": 0.03, "height_over_the_clean_face's_outermost_atoms_Å": -4.03, "nearest_neighbours_Å": {"Mo": [2.73, 2.75, 2.75, 2.76, 2.76, 2.76, 2.77, 2.78, 3.11, 3.11, 3.11, 3.12, 3.14, 3.14]}, "bader_charge_e": 0.96, "largest_move_of_a_film_atom_Å": 0.07, "it_and_its_neighbours_Å": "Al 0.00 0.00 -4.03; Mo 0.91 1.96 -5.71; Mo 0.91 -2.45 -4.87; Mo -0.91 2.44 -3.15; Mo 2.76 0.00 -4.00; Mo -0.92 -1.97 -2.33; Mo -2.76 0.00 -4.01; Mo -0.95 -0.50 -6.59; Mo 0.90 0.50 -1.45; Mo 1.77 -0.48 -6.54; Mo -1.82 1.91 -5.68; Mo -1.81 -2.40 -4.85; Mo 1.81 2.40 -3.17; Mo 1.81 -1.93 -2.35; Mo -1.82 0.47 -1.52"}}], "run_times": ["rev-vdW-DF2 single points on a crystal at several volumes in VASP, 2 runs (1 atoms): 353 to 364 s each on 16 vCPUs (AMD EPYC).", "RPBE single points on a crystal at several volumes in VASP, 2 runs (1 atoms): 19 to 25 s each on 16 vCPUs (AMD EPYC).", "BEEF-vdW single points on a crystal at several volumes in VASP, 2 runs (1 atoms): 347 to 420 s each on 16 vCPUs (AMD EPYC).", "r²SCAN+rVV10 single points on a crystal at several volumes in VASP, 2 runs (1 atoms): 94 to 100 s each on 16 vCPUs (AMD EPYC).", "a search with the learned potential PET-MAD, 5 runs (39 atoms): 28 to 47 s each on 16 vCPUs (AMD EPYC, Intel Xeon).", "rev-vdW-DF2 relaxation of a slab in VASP, with the learned potential PET-MAD choosing the steps, 6 runs (39 atoms): 489 to 1,099 s each on 16 vCPUs (AMD EPYC, Intel Xeon).", "rev-vdW-DF2 single point on a slab in VASP, with Bader's charges by critic2, 5 runs (39 atoms): 480 to 747 s each on 16 vCPUs (AMD EPYC, Intel Xeon).", "RPBE, BEEF-vdW and r²SCAN+rVV10 single points on a slab in VASP, 5 runs (39 atoms): 1,954 to 3,565 s each on 16 vCPUs (AMD EPYC, Intel Xeon).", "rev-vdW-DF2 test for spin in VASP, 5 runs (39 atoms): 1,044 to 7,166 s each on 16 vCPUs (AMD EPYC)."]}